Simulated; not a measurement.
{"formula": "U4C2N", "space_group": "R-3m", "property": "orbital make-up of the electronic states", "method": {"name": "r²SCAN, with Löwdin's projections of the states", "program": "our DFT code", "known_error": "In our tests on 61 crystals, our DFT code and VASP agreed within 0.05 eV on a centre and 1 point on a share nine times in ten, but another choice of orbitals often changes a share by 10 to 60% of itself, and typically moves a centre by 0.1 eV, or by 0.3 for an early metal's d and 0.7 for a metal's p."}, "notes": ["Our DFT code projects the states on free atoms' orbitals, made orthogonal by Löwdin's method, and our own script averages over energy, so counts and shares are approximate.", "A shell's centre is the mean energy of the middle 80% of its filled states, over all its element's atoms, and its marks are the means around their 10% and 90% points. Its count includes its share of the bonds, so a formally empty shell has one too.", "What a shell has below the lowest energy that is counted, as in the 2s bands of N, O and F, is left out, so its count can be short.", "Energies are from the Fermi level, and states are counted down to −12 eV. A shell may have gaps between its marks, so its centre is a mean and needn't be a level. Weight in a distant band can pull a mark far out, and the centre too.", "In reality the 5f states of U are much changed by spin–orbit coupling and by correlation, which are left out, so their figures are only a rough guide.", "Densities of states are of both spins, and are converged to about 5%, except beside narrow peaks and in dips. Those at the Fermi level are averaged over about 0.1 eV, so beside a steep edge they take in its tail.", "The rest of the states lies in shells that aren't named, such as most elements' outer s, or in no orbital, as between the atoms. Most metals' empty p shells aren't projected on, so their neighbours' counts and shares take in part of that weight.", "The d shell of U is wide enough to take in part of the neighbours' states, so its weight in the filled states and at the Fermi level can be too high.", "The remaining notes are on the crystal's structure and ground state.", "A partly filled 5f shell has several states in r²SCAN, and a calculation can end in one that is up to 0.1 eV per atom above the lowest, with another gap and another ranking of the magnetic orders. In our tests, r²SCAN's volumes for metals with moments on uranium ran from 4% too small to 7% too large.", "DFT can miss strong correlation in the 5f bands of uranium, so the real states at the Fermi level may be quite different.", "r²SCAN can give a metal moments that are too large, or that the real one lacks, and can choose the wrong order."], "caution": "The crystal's structure or ground state is in some doubt; see the notes after the results.", "structure": {"cell": {"a": 3.475, "c": 31.436}, "sites": [["U", "6c", 0, 0, 0.1406], ["U", "6c", 0, 0, 0.2872], ["C", "6c", 0, 0, 0.4274], ["N", "3a", 0, 0, 0]], "relaxed_in": "r²SCAN", "starting_structure": "a calculated one from the Alexandria database"}, "values": {"filled_shells": {"U 6d": {"electrons_per_atom": 2.3, "centre_eV": -2.89, "lower_mark_eV": -7.1, "upper_mark_eV": -0.8}, "U 5f": {"electrons_per_atom": 2.9, "centre_eV": -1.0, "lower_mark_eV": -3.0, "upper_mark_eV": -0.2}, "C 2p": {"electrons_per_atom": 2.9, "centre_eV": -2.36, "lower_mark_eV": -3.9, "upper_mark_eV": -1.3}, "N 2p": {"electrons_per_atom": 3.8, "centre_eV": -3.73, "lower_mark_eV": -4.8, "upper_mark_eV": -1.8}}, "states_at_the_fermi_level_per_eV_per_atom": 1.11, "mean_states_per_eV_per_atom_in_ranges_from_the_fermi_level": {"−1.5 to 0 eV": 1.06, "−0.3 to 0 eV": 1.54, "0 to 0.3 eV": 1.32, "0 to 1.5 eV": 1.7}, "shares_at_the_fermi_level_percent": {"U 5f": 88, "U 6d": 10, "C 2p": 1, "the rest": 1}, "states_at_the_fermi_level_per_eV_per_atom_of_its_element": {"U 6d": 0.19, "U 5f": 1.7, "C 2p": 0.028, "N 2p": 0.028}}, "ground_state": {"method": "r²SCAN", "program": "our DFT code", "energy_above_hull_meV_per_atom": 11, "magnetic_order": "antiferromagnetic"}, "notes_on_the_results": {"notes": ["Within 1.5 eV of the Fermi level the density of states, per eV and atom and averaged over about 0.1 eV, is highest (2.89) at +1.25 eV. Within 1.5 eV of the Fermi level it is lowest (0.65) at the lower end of that range.", "The remaining notes are on the crystal's structure and ground state.", "The ground state's moments on uranium are the spins alone, without the orbital moments that spin–orbit coupling brings. The real moments on uranium, and their order, may be quite different, and in many such metals they vanish."]}, "run_times": {"this_property": ["Our DFT code, r²SCAN single point with density of states, 2 runs (7 atoms, 22×22×22 k-mesh for the density of states, spin-polarised): 5.2 min (12×12×12 k-mesh) and 8.3 min (18×18×18 k-mesh) on 16 vCPUs (Intel Xeon)."]}}